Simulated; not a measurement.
{"formula": "KH2PO2", "space_group": "C2/c", "property": "dielectric response", "method": {"name": "r²SCAN perturbation theory, at 0 K", "program": "dft"}, "notes": ["Any group that turns in the real crystal, and would add to the static permittivity, is held here in one orientation.", "The indices and the reflectance, at normal incidence, hold well below the gap and above the vibrations, and the polarisability is by Clausius and Mossotti's relation. A single permittivity is a mean over directions, and the single index and the reflectance follow from the mean electronic permittivity. The principal indices are listed lowest first, and the birefringence is their spread.", "Tensors have x along a and y in the plane of a and b, and a Born tensor is that of the atom at its site's listed position, with a row for each direction of the field.", "The listed frequencies are harmonic, at Γ and transverse, with each degenerate set given once. Stability away from Γ wasn't calculated.", "The remaining notes are on the crystal's structure and ground state.", "The gap in r²SCAN is typically 20 to 30% too narrow, by our tests."], "structure": {"cell": {"a": 7.325, "b": 7.235, "c": 7.164, "beta": 117.08}, "sites": [["K", "4e", 0, 0.1428, 0.25], ["H", "8f", 0.1331, 0.4457, 0.9064], ["P", "4e", 0, 0.6781, 0.25], ["O", "8f", 0.1216, 0.2143, 0.6643]], "relaxed_in": "r²SCAN", "starting_structure": "a measured one from the Crystallography Open Database"}, "values": {"static_permittivity": 4.43, "electronic_permittivity": 2.31, "ionic_permittivity": 2.13, "refractive_index": 1.52, "principal_refractive_indices": [1.51, 1.517, 1.532], "birefringence": 0.022, "reflectance_below_the_gap": 0.043, "electronic_polarisability_Å3_per_formula_unit": 6.13, "static_permittivity_tensor": [[4.28, 0, 0.02], [0, 4.46, 0], [0.02, 0, 4.57]], "electronic_permittivity_tensor": [[2.34, 0, -0.02], [0, 2.3, 0], [-0.02, 0, 2.29]], "born_charges_e": [{"site": "K", "mean": 1.2, "tensor": [[1.22, 0, -0.06], [0, 1.18, 0], [0, 0, 1.2]]}, {"site": "H", "mean": -0.28, "tensor": [[-0.23, -0.05, -0.08], [-0.05, -0.29, -0.12], [-0.07, -0.12, -0.32]]}, {"site": "P", "mean": 2.12, "tensor": [[2.5, 0, -0.34], [0, 1.99, 0], [-0.35, 0, 1.86]]}, {"site": "O", "mean": -1.38, "tensor": [[-1.63, 0.36, 0.27], [0.35, -1.3, -0.21], [0.25, -0.14, -1.2]]}], "infrared_active_frequencies_cm-1": [114, 129, 137, 166, 171, 183, 472, 796, 905, 1048, 1073, 1176, 1185, 2342, 2366], "permittivity_that_each_adds": [0.06, 0.01, 0.52, 0.54, 0.08, 0.64, 0.06, 0.04, 0.0, 0.03, 0.01, 0.01, 0.08, 0.01, 0.01], "other_optical_frequencies_cm-1": [66, 71, 90, 114, 123, 125, 142, 165, 168, 469, 816, 908, 1047, 1075, 1169, 1187, 2353, 2366], "highest_polar_longitudinal_frequency_cm-1": 2376}, "ground_state": {"method": "r²SCAN", "program": "dft", "energy_above_hull_meV_per_atom": 35, "magnetic_order": "none"}, "notes_on_the_results": {"notes": ["Of the 2.13 that the ions add to the mean permittivity, 0.64 comes from the vibration at 183 cm⁻¹ (kinetic energy 56% O, 24% K and 17% H), 0.54 from that at 166 cm⁻¹ (55% K and 35% O) and 0.52 from that at 137 cm⁻¹ (53% K, 31% O and 14% P). The polar vibrations' mean frequency, weighted by what each adds and taken over inverse squares, is 171 cm⁻¹.", "The lowest optical vibration's kinetic energy is 36% O, 32% K and 30% P, and the highest one's 98% H.", "The structure's symmetry forbids piezoelectricity."], "on_the_method": {"known_error": "In our tests against measurements, in r²SCAN, electronic permittivities of main-group and closed-shell compounds were typically 4% too high (65 crystals), and static ones under 20 were 4% off (85, mostly measured at room temperature), but no tested crystal was molecular or hydrogen-bonded."}}, "run_times": {"this_property": ["r²SCAN DFPT Γ-point phonons, permittivity and Born charges with their ground state (12 atoms, 75 k-points, further k-points of its own for the field's response): 32 s on 16 vCPUs (Intel Xeon)."]}}